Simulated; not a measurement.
{"title": "A matched pair for the selective deposition of HfO₂: Hf(NMe₂)₄, with no inhibitor, on CoSi₂(111) and on HfO₂", "precursor": "Hf(NMe₂)₄ [tetrakis(dimethylamido)hafnium]", "series": ["Selective deposition: Hf(NMe₂)₄ [tetrakis(dimethylamido)hafnium], with no inhibitor, on two surfaces. The first is each member in turn, and the second is amorphous HfO₂ with 6.7 OH per nm²"], "method": "Plane-wave PAW DFT, on periodic slabs. Learned potentials quenched any glass and proposed the poses and paths, and r²SCAN+rVV10 refined the lowest, so it gives the structures, bond lengths and charges. The other functionals' energies are single points on those structures, with hybrids only where the slab has a gap. A lower pose or path may exist, and only a few sorts of first reaction were searched.", "known_errors": "Such calculations failed our test of whether they predict a measured selectivity. A kinetic rule, which we fixed beforehand, turned their energies into a call of growth on one surface, on the other, or with no selectivity. It was right for 22 of 50 published cases (44%), where always saying “no selectivity” is right for 25. Of the 25 selective cases it got 6 and had 3 backwards, and it called 9 of the other 25 selective. Where all the functionals agreed it was right for 19 of 38. On 24 further cases it got 11, as does that same guess. This tests the slabs, the energies and that rule together, and says nothing of any one energy's accuracy. The simpler comparisons of rates that are given here weren't tested themselves, and neither they nor the methods' agreement should be read as a forecast of whether or where a film grows. Each surface is one small, ideal patch, which is taken to stay as it is. A rate is that of the most reactive site that was found, however scarce, so a face with few such sites can seem as reactive as one with many. Steps, grain boundaries, dirt, later reactions, the precursor's decomposition in the gas and the growth of nuclei are left out, so a ratio of first steps' rates isn't a film's selectivity. This method's transition states missed our check against measurements: r²SCAN+rVV10 put 18 of 19, mostly of small molecules on silicon and metals, lower against the gas than experiments do, and was off by 0.38 eV on average (76% of their mean size, or 3.7 decades in a rate at 250 °C), and rev-vdW-DF2 by 0.30 eV (59%). A second check judged r²SCAN+rVV10's mean errors by pass marks that we fixed beforehand. Its measurements are mostly of small molecules, and its desorptions mostly of weakly bound ones, near 200 K. The 55 free-energy barriers to desorption from metals were 22% off, mostly too high, which passes, but is no better than guessing one value for all (rev-vdW-DF2 was 30% off, mostly too low, and misses). Without Au and Ag r²SCAN+rVV10's error is 32%, which would miss. The 31 on bare oxides and graphite were 18% off, which passes (rev-vdW-DF2 was 29% off, and misses). The 20 prefactors of desorption were 1.5 decades off, mostly too high, which only just passes, but is no better than guessing one value for all. The 16 free-energy barriers to a first reaction on metals were 26% off, mostly too low, which misses (rev-vdW-DF2 was 26% off, mostly too low, and misses). The 14 free-energy barriers to a layer's decomposition on metals were 51% off, mostly too high, which misses, and is no better than guessing one value for all (rev-vdW-DF2 was 50% off, and misses). The worst was four times too high, in a perfect layer that left its fragments no free site, and 3 more layers gave no value. The 10 chances that a precursor reacts at a collision were 4.2 decades off, too high in 8, which misses, and is no better than guessing one value for all (rev-vdW-DF2 was 4.0 decades off, too high in 8, and misses). About half of those references are our estimates from the dose that saturates a face, whereas the calculation is for its best site. The 12 chances that H₂ or CH₄ reacts at a collision with a metal were 1.6 decades off, too high in 12, which passes (rev-vdW-DF2 was 1.0 decades off, too high in 10, and passes). The 43 full layers' densities were 27% off, which misses. On metals the outcome was right for 42 of 43 molecules that react on heating, and 18 of 27 that leave whole, which misses. Another 5 of its slowest cases hadn't ended. No rate was checked for a precursor of Mo, Ru or Hf, on a native oxide, or for any precursor on a layer.", "definitions": "Energies are electronic ones, in eV, with no zero-point term. A binding energy, a top and a reaction energy count from the surface and the molecule apart, and are negative where they lie lower. A reaction's top is its highest saddle, or what stands in for one, and its products may lie higher still. Its barrier is that top above the whole molecule's bound state, as it's given. No barrier was searched between that state and the gas or a path's start, so the desorption barrier is taken as the binding's size. A reaction's values are those of the site where its path was followed, and its product may lie lower at another. A table of the fastest reaction's rates takes each method's own fastest at each temperature. A star marks what is bound to the surface, and ·H a molecule or ligand that has taken up a hydrogen.", "rates": {"about": "Rates are by transition-state theory, from each named method's energies on r²SCAN+rVV10's structures, with a value for each temperature. The spread is the range of the methods' logarithms. rev-vdW-DF2 and optB88-vdW are close kin, so their agreement shows little. Gases are ideal, with their translation, rigid rotation, symmetry number and spin. Calculated vibrations are r²SCAN+rVV10's harmonic ones, of the whole molecule and of the surface's light atoms that it engages. A small imaginary one counts as real, and any under 50 cm⁻¹ is raised to that. Estimated vibrations come from a rule of ours, which turns a gas's rigid motions into soft vibrations and is fitted to calculated ones, so their prefactors are only typical ones. On 919 calculated states, most of them outside that fit, it misses the free energy's thermal part by 12% on average (about 13-fold in a rate at 280 °C), and by far more with bulky ligands, so it's shifted to match a like calculated state where there is one. Every site is taken to cover 0.2 nm², to match the calculated one, to ignore its neighbours and to trap each molecule that strikes it while it's empty. Desorption follows from that by detailed balance. “At once” marks a constant over kT/h, about 10¹³ s⁻¹, where this theory fails and no spread is given. A reaction's rate is how fast an unreacted site is converted for good, if that were its only reaction. A product can fall back until its by-product leaves, or until a further step uses it up, which is assumed to take a second. Only the time that a site spends unreacted is counted, so a rate can exceed that step's. An H atom that splits off an arriving molecule on a metal is assumed not to return. The rate includes the wait for a molecule, so it can't exceed the collisions, and methods that all reach that limit may still differ on the barrier. Tunnelling, other conformers and a weakly bound molecule's free gliding are left out, so the spread isn't the whole error. These are single steps on an ideal face, and not rates of growth.", "celsius": [150, 250, 350], "pressures_Pa": {"precursor": 10}}, "surfaces": {"CoSi₂(111)": {"is": "bare CoSi₂(111), ending in a Si–Co–Si trilayer", "work_function_eV": {"r²SCAN+rVV10": 5.33}}, "HfO₂": {"is": "amorphous HfO₂ with 6.7 OH per nm²", "note": "This is one patch of 1.2 nm² of one glass, whose sites differ from each other and from other patches'.", "slab's_band_edges_from_the_vacuum_eV": {"r²SCAN+rVV10": {"highest_filled": -5.69, "lowest_empty": -1.4}, "HSE06-D3(BJ)": {"highest_filled": -6.39, "lowest_empty": -1.07}}}}, "precursor_on_the_clean_surfaces": {"CoSi₂(111)": {"cell": "1.10 nm², 81 atoms before the gas, 3×3 k-points and 510 eV", "whole_molecule": {"held_by": "3 bonds between its N and the face's Si and 4 bonds between its Hf and the face's Si", "shortest_distances_Å": {"its N to the face's Si": 1.87, "its Hf to the face's Si": 2.85}, "its_most_stretched_bond": "Hf–N, by 13%", "bader_charge_of_the_bound_molecule_e": -0.68, "binding_energy_eV": {"r²SCAN+rVV10": -3.89, "rev-vdW-DF2": -3.15, "optB88-vdW": -3.08, "spread": "0.81 eV (21%)"}, "vibrations": "calculated", "desorption": {"log10_rate_constant_per_second": {"r²SCAN+rVV10": [-19.0, -10.6, -4.9], "rev-vdW-DF2": [-10.3, -3.5, 1.0], "optB88-vdW": [-9.4, -2.8, 1.6], "spread": [9.6, 7.8, 6.5]}}}, "fastest_reaction_by_r²SCAN+rVV10_at_250_C": {"equation": "Hf(NMe₂)₄ → C₈H₂₃HfN₄* + H*, by C–H scission", "doubts": ["Some of these results are doubtful; see the notes after them."], "sort": "scission of one of its C–H bonds", "lengths_at_its_top_Å": {"C–H, parting": 1.53}, "bader_charge_of_the_gas's_atoms_at_its_end_e": -1.36, "barrier_eV": {"r²SCAN+rVV10": 1.28, "rev-vdW-DF2": 1.23, "optB88-vdW": 1.29, "spread": "0.06 eV (5%)"}, "reaction_energy_eV": {"r²SCAN+rVV10": -2.96, "rev-vdW-DF2": -2.23, "optB88-vdW": -2.18, "spread": "0.78 eV (26%)"}, "vibrations": "calculated", "notes_on_the_results": {"doubts": ["By r²SCAN+rVV10 at 250 °C its H could return within a second, so its rate holds only if that H is carried off."]}}, "log10_rate_of_the_fastest_reaction_per_site_per_second": {"r²SCAN+rVV10": [-1.1, 1.5, 3.2], "rev-vdW-DF2": [-0.5, 1.9, 3.5], "optB88-vdW": [-1.2, 1.3, 3.0], "spread": [0.7, 0.6, 0.5]}, "other_reactions": [{"equation": "Hf(NMe₂)₄ → Hf(NMe₂)₃* + NMe₂*", "doubts": ["Some of these results are doubtful; see the notes after them."], "r²SCAN+rVV10": {"reaction_energy_eV": -3.67}, "notes_on_the_results": {"doubts": ["At 250 °C its product mostly falls back.", "On its path the molecule comes near its periodic image, so the values include that contact."]}}]}, "HfO₂": {"cell": "1.19 nm², 105 atoms before the gas, 1×1 k-points and 540 eV", "doubts": ["Some of these results are doubtful; see the notes after them."], "whole_molecule": {"held_by": "1 bond between its Hf and the face's O, 1 bond between its N and the face's Hf and 1 hydrogen bond between its N and the face's H", "shortest_distances_Å": {"its Hf to the face's O": 2.13, "its N to the face's Hf": 2.33, "its N to the face's H": 1.88}, "its_most_stretched_bond": "Hf–N, by 11%", "bader_charge_of_the_bound_molecule_e": 0.07, "binding_energy_eV": {"r²SCAN+rVV10": -2.19, "rev-vdW-DF2": -1.83, "optB88-vdW": -2.14, "HSE06-D3(BJ)": -2.18, "ωB97M-V": -2.24, "spread": "0.41 eV (19%)"}, "vibrations": "calculated", "desorption": {"log10_rate_constant_per_second": {"r²SCAN+rVV10": [-2.5, 2.2, 5.5], "rev-vdW-DF2": [1.7, 5.7, 8.3], "optB88-vdW": [-1.9, 2.7, 5.9], "HSE06-D3(BJ)": [-2.4, 2.3, 5.5], "ωB97M-V": [-3.2, 1.7, 5.0], "spread": [4.9, 4.0, 3.3]}}}, "fastest_reaction_by_r²SCAN+rVV10_at_250_C": {"equation": "O–H* + Hf(NMe₂)₄ → O–Hf(NMe₂)₃* + HNMe₂", "doubts": ["Some of these results are doubtful; see the notes after them."], "sort": "exchange of its NMe₂ with the face's O–H", "lengths_at_its_top_Å": {"O–H, parting": 1.1, "H–N, forming": 1.5, "Hf–O, forming": 2.56}, "barrier_eV": {"r²SCAN+rVV10": 0.13, "rev-vdW-DF2": 0.16, "optB88-vdW": 0.12, "HSE06-D3(BJ)": 0.13, "ωB97M-V": 0.11, "spread": "0.05 eV (38%)"}, "desorption_barrier_of_the_by_product_eV": {"r²SCAN+rVV10": 1.08, "rev-vdW-DF2": 0.94, "optB88-vdW": 1.08, "HSE06-D3(BJ)": 0.92, "ωB97M-V": 1.17, "spread": "0.25 eV (23%)"}, "vibrations": "calculated and estimated", "notes_on_the_results": {"doubts": ["Another proposed path, which might be lower, came to nothing in DFT."]}}, "log10_rate_of_the_fastest_reaction_per_site_per_second": {"r²SCAN+rVV10": [4.1, 4.1, 4.0], "rev-vdW-DF2": [4.1, 4.1, 3.9], "optB88-vdW": [4.1, 4.1, 4.0], "HSE06-D3(BJ)": [4.1, 4.1, 4.0], "ωB97M-V": [4.1, 4.1, 4.0], "spread": [0.0, 0.0, 0.1]}, "other_reactions": [{"equation": "Hf(NMe₂)₄ → HfC₈H₂₄N₄(H)*, with what it took from the face in brackets", "no_result": "DFT followed it, but its top, its product or its rate was unsound, so its values are left out. As calculated it wasn't clearly faster than those that are given, though it might be."}, {"equation": "Hf(NMe₂)₄ → Hf(NMe₂)₃* + NMe₂*", "no_result": "DFT followed it, but its top, its product or its rate was unsound, so its values are left out. As calculated it wasn't clearly faster than those that are given, though it might be."}], "notes_on_the_results": {"doubts": ["The face has rearranged under the bound molecule, in that 1 of its Hf–O bonds parted. The binding includes that, and no barrier to it was searched for."]}}}, "comparison": {"about": "These are calculated steps on ideal slabs, and no forecast of whether or where a film grows, even where the methods agree. A rule that we built on such steps called 22 of 50 published cases of selective deposition rightly (44%), where always saying “no selectivity” gets 25. What follows comes from the same states as the rates above. The precursor's uptake is how often an empty site gains it for at least a second. Where the bound molecule stays that long, every collision is assumed to count, less any that a calculated saddle before that state turns back. Otherwise it's the collisions times the chance of its likeliest reaction that leaves its central atom there. It has a range where a product can fall back or carry that atom off, or where the whole molecule, if it ignored its neighbours, would fill most sites but leaves within a second, as the further step that uses that state up takes a second or no time. Where r²SCAN+rVV10 has a by-product leave within that second, its calculated exit is the further step, and gives no range.", "log10_of_the_precursor's_uptake_on_CoSi₂(111)_over_that_on_HfO₂": {"r²SCAN+rVV10": [0.0, 0.0, 0.0], "rev-vdW-DF2": [0.0, 0.0, 0.2], "optB88-vdW": [0.0, 0.0, 0.0], "spread": [0.0, 0.0, 0.2]}, "at_250_C": "By r²SCAN+rVV10, on CoSi₂(111) the precursor binds by 3.9 eV and stays, and is assumed to be taken up at every collision, which is an upper limit, as any barrier on its way in is left out. On HfO₂ the precursor is taken up by reacting (O–H* + Hf(NMe₂)₄ → O–Hf(NMe₂)₃* + HNMe₂), at about 10^4 s⁻¹. Its calculated uptake is within tenfold on the two by all 3 methods. It's over 1 s⁻¹ on both by all 3 methods."}, "run_times": {"about": "Measured hours of all the calculations that this pair draws on, most of which other records share. A card is a GPU.", "programs": ["dft", "dft", "PET-MAD-S 1.6.0", "simple-dftd3 1.7"], "r²SCAN+rVV10": {"core_hours": 657.02}, "rev-vdW-DF2": {"core_hours": 30.06}, "optB88-vdW": {"core_hours": 16.28}, "HSE06-D3(BJ)": {"core_hours": 3.02, "card_hours": 0.06}, "ωB97M-V": {"core_hours": 8.68, "card_hours": 0.14}, "searches, and other runs": {"core_hours": 123.02, "card_hours": 0.11}}}